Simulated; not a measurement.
{"formula": "La2MnO2Se2", "space_group": "Cmc2_1", "property": "Bader charges", "method": {"name": "r²SCAN, with Bader's analysis of the density", "program": "our DFT code", "known_error": "In our tests on over 100 crystals, our DFT code's and VASP's mean charges of an element differed by 0.01 e in the median, and by about 0.3 e at most, in perchlorates, where our DFT code's match a calculation with all the electrons."}, "notes": ["Sites are numbered by element in the order of the structure's list, and are given only where an element's atoms differ by 0.05 e or more.", "A Bader charge is not an oxidation state: in a salt it's usually smaller, and in an alloy it also counts how the atoms share the space.", "Our own script averages the atoms' charges, and gives any maximum of the density on a bond between two like atoms of a non-metal or metalloid to those atoms.", "The remaining notes are on the crystal's structure and ground state.", "r²SCAN can choose the wrong magnetic order, or give one to a crystal that really has none."], "caution": "The crystal's structure or ground state is in some doubt; see the notes after the results.", "values": {"mean_charges_e": {"La": 2.03, "Mn": 1.2, "O": -1.35, "Se": -1.28}, "charges_of_unlike_sites_e": {"La1": 2.0, "La2": 2.02, "La3": 2.06, "La4": 2.05, "Mn1": 1.31, "Mn2": 1.09, "Se1": -1.22, "Se2": -1.28, "Se3": -1.3, "Se4": -1.32}, "mean_basin_volumes_Å3": {"La": 19.9, "Mn": 13.6, "O": 13.3, "Se": 32.8}}, "structure": {"cell": {"a": 4.017, "b": 16.494, "c": 17.57}, "sites": [["La", "4a", 0, 0.0742, 0], ["La", "4a", 0, 0.0768, 0.3275], ["La", "4a", 0, 0.2258, 0.8224], ["La", "4a", 0, 0.2334, 0.5036], ["Mn", "4a", 0, 0.3645, 0.6644], ["Mn", "4a", 0, 0.4132, 0.136], ["O", "4a", 0, 0.2083, 0.9587], ["O", "4a", 0, 0.2115, 0.3682], ["O", "4a", 0, 0.3684, 0.776], ["O", "4a", 0, 0.3709, 0.553], ["Se", "4a", 0, 0.003, 0.1656], ["Se", "4a", 0, 0.2634, 0.1645], ["Se", "4a", 0, 0.4177, 0.9885], ["Se", "4a", 0, 0.4242, 0.3515]], "relaxed_in": "r²SCAN", "starting_structure": "a calculated one from the Materials Project"}, "ground_state": {"method": "r²SCAN", "program": "our DFT code", "energy_above_hull_meV_per_atom": 18, "magnetic_order": "antiferromagnetic"}, "notes_on_the_results": {"notes": ["The remaining notes are on the crystal's structure and ground state.", "The crystal's relaxation began in space group Cc with 28 atoms in the primitive cell, and ended within 0.03 Å of the higher symmetry of space group Cmc2_1.", "The crystal lies 18 meV per atom above another structure of this formula, one built by analogy with a form of Ce₂MnO₂Se₂, in space group P-4m2.", "Without a U, the gap in r²SCAN of a compound with moments on an open d shell can be several times too narrow."]}, "run_times": {"this_property": ["Our DFT code, r²SCAN single point with Bader charges (28 atoms, 80 k-points, spin-polarised): 3.5 min on 16 vCPUs (AMD EPYC)."]}}